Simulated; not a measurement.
{"property": "charge levels of a point defect", "host": "litharge-type SnO", "formula": "SnO", "space_group": "P4/nmm", "defect": "F on a site of O", "symbol": "F_O", "method": "The defects' values and the gaps are calculated by DFT, and not measured. The main ones are the hybrid HSE06's, with r²SCAN's beside them where those were obtained. The program is the DFT code, a plane-wave PAW code, at 420 eV, with one mean-value k-point in each supercell. In every functional the cell is held at r²SCAN's lattice, and the host's sites and the distances between them are r²SCAN's. At each charge r²SCAN relaxed many starts in the small cell (sites, bonds made or broken, spins and random moves), and the best of those in the main cell. HSE06 then relaxed the best few at the charges that might be stable, with further starts where a carrier might settle on one atom. Charged cells have Kumagai and Oba's correction (Phys. Rev. B 89, 195205), by our own code, with the static permittivity. Band edges are the perfect crystal's in the same functional, a hybrid's from a coarse mesh plus r²SCAN's change to a fine one, and they aren't shifted to the measured gap. As a check of the size, r²SCAN's lowest structures were relaxed again in the large cell. There is no spin–orbit coupling, dispersion term or vibrational energy. Each run's spin is collinear and fixed. Open shells with no net spin were tried only on dangling bonds in a covalent crystal, or where some moments had turned over by themselves. Holes on separate anions were mostly tried only with parallel spins, so their net spin is undecided.", "known_error": "Against 60 measured levels of pairs, most of them in Si and none a deep one in an oxide, this method's HSE06 missed by 0.09 eV on average and by at most 0.42, so close levels or spins may be in the wrong order, and 14 of the 60 came out metastable or at or beyond a band's edge. Against 18 measured binding energies HSE06 missed by 0.21 eV on average and by at most 0.74, nearly always binding too strongly. Other functionals' values weren't checked against measurements. Levels in wide-gap oxides and nitrides are probably less sure, since they move with the share of exact exchange. The large cell moved about 95% of r²SCAN's levels and bindings by 0.09 eV or less, though it tends to move a layered host's further. Searching 61 defects again, with three times the random moves, found a lower state in HSE06 for 5 of them, by 0.2 to 0.5 eV, and at 7 of 183 stable charges.", "definitions": "Each charge has the lowest sites, shape and spin that were found for it, so a level may join states on unlike sites. Levels are thermodynamic. Stable charges, structures and unlabelled values are HSE06's. A level at or just beyond an edge is of a localised state, and may lie inside the real gap, above all where HSE06's is too narrow. Another functional's values are for the same charges, from its own valence band, and may lie outside its own gap. They're left out where no such state was obtained in it, or its lowest isn't counted. A state isn't counted if a carrier has over 30% of its weight spread on the far half of the atoms, so shallow, hydrogen-like levels are missing, and such a donor or acceptor shows as charged across the gap. Nor is one in which the host breaks down at an extreme charge, by joining its anions with more holes than the parts bring or by further atoms leaving their sites, though most that have a milder charge's shape do count, as do most pairs with v_O at +2. Such states weren't searched in full. A state's energy is its cell's less the perfect cell's, with its electrons exchanged at the valence band's top and no reservoir for its atoms. Its nearest atoms are in Å from its middle. An atom's moment is the spin in its share of the cell, which can be a neighbour's dangling bond's. A small v is a vacancy.", "notes_with_values_in_HSE06_unless_they_name_another_method": [], "band_gap_eV": {"HSE06": 0.61, "r2SCAN": 0.37}, "stable_charges_in_HSE06": [1], "charge_transition_levels": [], "states": [{"method": "HSE06", "charge": 1, "stable_for_fermi_levels_eV": [0.0, 0.61], "net_spin_μB": 0, "structure": "One F lies on a 4-fold site of O, with 4 Sn at 2.37 Å and 4 O at 2.62 to 2.63 Å.", "energy_eV": {"HSE06": -241.24}, "of_which_Kumagai_Oba_correction_eV": 0.081, "nearest_atoms": ["F 0.00 0.00 0.00", "Sn 0.00 -2.06 -1.17", "Sn 2.04 0.01 1.20", "Sn -0.01 2.06 -1.17", "Sn -2.04 -0.01 1.21", "O 1.85 -1.85 0.03", "O -1.86 1.85 0.03", "O 1.85 1.88 0.02", "O -1.85 -1.87 0.02"]}], "search": {"charges_tried": [-1, 0, 1], "r2SCAN_relaxations_in_the_small_cell": 116, "r2SCAN_relaxations_in_the_main_cell": 3, "HSE06_relaxations": 1}, "host_crystal": {"lattice": "relaxed in r²SCAN", "primitive_cell_Å": ["3.8076 0.0000 0.0000", "0.0000 3.8076 0.0000", "0.0000 0.0000 4.9395"], "atoms_Å": ["Sn 0.9519 0.9519 1.1471", "Sn 2.8557 2.8557 3.7924", "O 2.8557 0.9519 0.0000", "O 0.9519 2.8557 0.0000"], "static_permittivity_in_r2SCAN_xx_yy_zz": [20.8, 20.8, 11.6], "supercells": {"small": {"atoms": 72, "nearest_image_Å": 11.3}, "main": {"atoms": 120, "nearest_image_Å": 13, "matrix": [[-1, -2, 2], [2, 1, 2], [-2, 3, 0]], "k_point": [0.23, -0.23, -0.25]}, "large": {"atoms": 240, "nearest_image_Å": 17}}}, "run_times": ["search of many r²SCAN relaxations, four at a time, in the small cell, 3 runs (72 atoms): 539 to 1,278 s each on 16 vCPUs (AMD EPYC).", "r²SCAN relaxation, in the main cell, 4 runs: 50 to 102 s each on 8 vCPUs (AMD EPYC).", "HSE06 band edges, in the primitive cell (4 atoms): 7 s on 32 vCPUs (AMD EPYC).", "r²SCAN band edges, in the primitive cell, 2 runs (4 atoms): 6 to 8 s each on 32 vCPUs (AMD EPYC).", "HSE06 relaxation, in the main cell, 2 runs: 6 s each on one H100.", "r²SCAN relaxation, in the large cell, 2 runs: 5 to 6 s each on one H100."]}